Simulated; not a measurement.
{"material": "amorphous La₂Si₂O₇", "defect": "interstitial O", "method": "These results are calculated by density functional theory, in the hybrid HSE06 unless a key names another functional. The film is modelled by 6 periodic cells, with no surface, which were chosen from 8 for a low energy, a wide gap and few dangling bonds. First the learned potential PET-MAD-S 1.6 quenched them from the melt at about 70 K/ps, with springs to keep hot anions from pairing. r²SCAN then aged each by keeping whichever of over 100 local disturbances lowered it, and r²SCAN+rVV10 relaxed it to zero stress. Plain r²SCAN then relaxed its atoms once more. Each site is a random hollow of a cell. The film only relaxes about the defect, and isn't melted or annealed with it. The search can move the defect by a bond or more, and to another place at each charge. Our plane-wave PAW DFT code relaxed each charge at fixed volume and spin, first in r²SCAN (500 eV) from distorted starts and from the neighbouring charges' structures, and then in HSE06 (450 eV) from the best of those, and at some sites also from the bond that two holes make in the cell with nothing added, at Γ. Spin–orbit coupling and zero-point motion are left out. Charged cells have Kumagai and Oba's correction, and vertical levels that of Gake et al., both in our own code, with the film's dielectric constants from perturbation theory in r²SCAN, at Γ in one to three of its cells. A carrier that is trapped away from the defect gets a point charge of its own, even in a neutral cell. Where such a neutral has one pair and no spin, the defect's point charge is shifted by the dipole of the ions' moves. With a distant carrier the correction is rough, and can be off by more than the error stated below.", "known_error": "In our tests, mostly on vacancies, H and main-group guests in oxides and nitrides, a site's thermodynamic level in HSE06 moved by 0.05 eV in VASP at the same structures (root mean square), by 0.2 in a cell four times as large, and by 0.2 with 60% more starts, which moved a mean of six sites by 0.1. Most hardly moved, and a few by 1 eV or more. Those starts moved HSE06's vertical levels by 0.4 eV, and formation energies in both HSE06 and r²SCAN by 0.2, apart from two sites in Si₃N₄. Where we compared them, HSE06's gaps of such cells lay from about 1.5 eV under measured ones (SiO₂ and AlN) to about 1 over (Nb₂O₅), so whether a level near an edge is in a real film's gap isn't settled.", "check_against_measurements": "In HSE06, eleven vertical levels in amorphous oxides were 0.9 eV from measured absorption, photoemission and detrapping energies (root mean square), which misses our bar of 0.6, though an absorption also has the attraction that these leave out. The error in a change was 1.2 eV, against 2.1 for predicting none. HSE06's thermodynamic levels in two silicate glasses failed against redox potentials in melts: under 80% of pairs were in order, and changes were worse than predicting none. A melt compensates each charge and these cells don't, and the errors follow the defect's charge, by about 1 eV for each unit.", "definitions": "A level is the Fermi level at which two relaxed charges are equal in energy, whatever barrier lies between them. A vertical level keeps the atoms of its first charge, and has no attraction between electron and hole. Each method's edges are its own highest filled and lowest empty levels of the same cell with nothing added. They can be tail states, and they and the film's own traps can lie on the miscoordinated atoms that a fast quench leaves. U is the level at which a charge gains an electron less that at which it loses one. It is given only at sites where every carrier is on or beside the defect, so its mean needn't be the difference of the mean levels. A carrier counts as spread if under about half of it lies in a sphere of 15 atoms' volume. So small a cell can't hold a shallow, hydrogen-like state. A state with no unpaired electron is spin-restricted. Each method has its own state of each charge, which is the lowest that it found before any correction, except that one with a spread carrier has to be 0.7 eV lower to count, and one with a carrier trapped elsewhere 0.5 eV. Charges that weren't tried can be lower, as the film itself can trap further carriers. A bond is any contact within 0.45 Å of the covalent radii's sum that no third atom bridges at over 80°. But two cations, or two anions, that have two N or O neighbours in common count as bonded only if they share a filled orbital near the gap. Formation energies have the Fermi level at the method's own valence edge, and exchange atoms with O₂ molecules. They leave out what the glass itself gained, where undoing the defect shows a gain.", "charges_tried": ["+1", "0", "−1", "−2"], "sites": 6, "levels": [{"charges": "+1/0", "above_valence_edge_in_hse06_ev": null, "below_conduction_edge_in_hse06_ev": null, "above_valence_edge_by_site_in_hse06_ev": [1.47, 1.59, 1.19, 1.51, null, null], "above_valence_edge_in_r2scan_ev": null, "notes_on_hse06": ["At 2 of the 6 sites there is no value, as our model of point charges can't reliably place the carriers of charge +1."]}, {"charges": "0/−1", "above_valence_edge_in_hse06_ev": null, "below_conduction_edge_in_hse06_ev": null, "above_valence_edge_by_site_in_hse06_ev": [3.52, 2.88, 2.48, 2.68, 2.12, null], "above_valence_edge_where_all_carriers_are_on_or_beside_the_defect_in_hse06_ev": null, "above_valence_edge_in_r2scan_ev": null, "notes_on_hse06": ["At 1 of the 6 sites a carrier lies mainly on the film's atoms beyond the defect's first neighbours at charge −1, in a trap that the film has anyway or that the defect made, or the defect has moved.", "At 1 of the 6 sites there is no value, as at charge 0 two holes may do better in the bond that they make in the cell with nothing added, which the search didn't settle."]}, {"charges": "−1/−2", "above_valence_edge_in_hse06_ev": {"mean": 1.68, "standard_deviation": 0.37, "sites": 6}, "below_conduction_edge_in_hse06_ev": {"mean": 4.15, "standard_deviation": 0.32, "sites": 6}, "above_valence_edge_by_site_in_hse06_ev": [1.77, 2.19, 1.78, 1.86, 1.27, 1.23], "above_valence_edge_where_all_carriers_are_on_or_beside_the_defect_in_hse06_ev": {"mean": 1.77, "standard_deviation": 0.35, "sites": 5}, "above_valence_edge_in_r2scan_ev": {"mean": 0.97, "standard_deviation": 0.32, "sites": 6}, "notes_on_hse06": ["At 1 of the 6 sites a carrier lies mainly on the film's atoms beyond the defect's first neighbours at charge −1, in a trap that the film has anyway or that the defect made, or the defect has moved."]}, {"charges": "0/−2", "above_valence_edge_in_hse06_ev": null, "below_conduction_edge_in_hse06_ev": null, "above_valence_edge_by_site_in_hse06_ev": [2.64, 2.54, 2.13, 2.27, 1.69, null], "above_valence_edge_in_r2scan_ev": null, "notes_on_hse06": ["At 1 of the 6 sites there is no value, as at charge 0 two holes may do better in the bond that they make in the cell with nothing added, which the search didn't settle."]}], "vertical_levels": [{"from_charge": "+1", "to_charge": "0", "above_valence_edge_in_hse06_ev": null, "below_conduction_edge_in_hse06_ev": null, "above_valence_edge_by_site_in_hse06_ev": [3.29, 3.67, 3.43, 3.43, null, null], "notes_on_hse06": ["At 2 of the 6 sites there is no value, as a carrier lay away from the defect, the orbital nearest the gap wasn't the defect's, the changed state wasn't found on it, a calculation failed, or a relaxed state is in doubt. Any mean leaves such sites out."]}, {"from_charge": "0", "to_charge": "+1", "above_valence_edge_in_hse06_ev": {"mean": -0.21, "standard_deviation": 0.01, "sites": 2}, "below_conduction_edge_in_hse06_ev": {"mean": 6.24, "standard_deviation": 0.19, "sites": 2}, "above_valence_edge_by_site_in_hse06_ev": [-0.2, -0.21, null, null, null, null], "notes_on_hse06": ["At 2 of the 6 sites it lies within the valence band.", "At 4 of the 6 sites there is no value, as a carrier lay away from the defect, the orbital nearest the gap wasn't the defect's, the changed state wasn't found on it, a calculation failed, or a relaxed state is in doubt. Any mean leaves such sites out."]}, {"from_charge": "−1", "to_charge": "0", "above_valence_edge_in_hse06_ev": {"mean": 0.33, "sites": 1}, "below_conduction_edge_in_hse06_ev": {"mean": 5.84, "sites": 1}, "above_valence_edge_by_site_in_hse06_ev": [0.33, null, null, null, null, null], "notes_on_hse06": ["At 5 of the 6 sites there is no value, as a carrier lay away from the defect, the orbital nearest the gap wasn't the defect's, the changed state wasn't found on it, a calculation failed, or a relaxed state is in doubt. Any mean leaves such sites out."]}, {"from_charge": "−1", "to_charge": "−2", "above_valence_edge_in_hse06_ev": {"mean": 4.02, "standard_deviation": 0.61, "sites": 5}, "below_conduction_edge_in_hse06_ev": {"mean": 1.87, "standard_deviation": 0.46, "sites": 5}, "above_valence_edge_by_site_in_hse06_ev": [4.85, 3.86, 4.41, 3.71, null, 3.28], "notes_on_hse06": ["At 1 of the 6 sites there is no value, as a carrier lay away from the defect, the orbital nearest the gap wasn't the defect's, the changed state wasn't found on it, or a calculation failed. Any mean leaves such sites out."]}, {"from_charge": "−2", "to_charge": "−1", "above_valence_edge_in_hse06_ev": {"mean": 0.29, "standard_deviation": 0.19, "sites": 3}, "below_conduction_edge_in_hse06_ev": {"mean": 5.63, "standard_deviation": 0.28, "sites": 3}, "above_valence_edge_by_site_in_hse06_ev": [0.22, 0.51, null, 0.15, null, null], "notes_on_hse06": ["At 3 of the 6 sites there is no value, as a carrier lay away from the defect, the orbital nearest the gap wasn't the defect's, the changed state wasn't found on it, or a calculation failed. Any mean leaves such sites out."]}], "u_by_charge_in_hse06_ev": {"0": {"mean": 1.45, "standard_deviation": 0.4, "sites": 4}, "−1": null}, "states_in_hse06": [{"charge": "+1", "sites_by_where_its_carriers_lie": null, "sites_where_it_is_the_lowest_of_the_charges_tried_somewhere_in_the_gap": 4, "sites_where_the_lowest_charge_is_unknown_as_one_has_no_energy": 2, "sites_by_unpaired_electrons": null, "sites_by_element_with_most_spin": null, "sites_with_a_new_bond_between_anions": null, "formation_energy_in_hse06_ev": null, "formation_energy_in_r2scan_ev": null}, {"charge": "0", "sites_by_where_its_carriers_lie": null, "sites_where_it_is_the_lowest_of_the_charges_tried_somewhere_in_the_gap": 4, "sites_where_the_lowest_charge_is_unknown_as_one_has_no_energy": 2, "sites_by_unpaired_electrons": null, "sites_with_a_new_bond_between_anions": null, "formation_energy_in_hse06_ev": null, "formation_energy_in_r2scan_ev": null}, {"charge": "−1", "sites_by_where_its_carriers_lie": {"on or beside the defect": 5, "some trapped elsewhere in the film": 1}, "sites_where_it_is_the_lowest_of_the_charges_tried_somewhere_in_the_gap": 0, "sites_where_the_lowest_charge_is_unknown_as_one_has_no_energy": 2, "sites_by_unpaired_electrons": {"1": 6}, "sites_by_element_with_most_spin": {"O": 6}, "formation_energy_in_hse06_ev": {"mean": 2.97, "standard_deviation": 0.77, "sites": 6}, "formation_energy_in_r2scan_ev": {"mean": 1.87, "standard_deviation": 0.73, "sites": 6}}, {"charge": "−2", "sites_where_it_is_the_lowest_of_the_charges_tried_somewhere_in_the_gap": 4, "sites_where_the_lowest_charge_is_unknown_as_one_has_no_energy": 2, "sites_by_unpaired_electrons": {"0": 6}, "formation_energy_in_hse06_ev": {"mean": 4.65, "standard_deviation": 1.05, "sites": 6}, "formation_energy_in_r2scan_ev": {"mean": 2.84, "standard_deviation": 0.96, "sites": 6}}], "film": {"cells": 6, "atoms_in_a_cell": {"La": 20, "O": 70, "Si": 20}, "atoms_of_all_its_cells_by_number_of_bonds_in_r2scan": {"La": {"6": 12, "7": 42, "8": 59, "9": 7}, "O": {"2": 26, "3": 247, "4": 147}, "Si": {"4": 120}}, "density_in_r2scan_rvv10_g_per_cm3": 4.7, "static_dielectric_constant_in_r2scan": 13.55, "electronic_dielectric_constant_in_r2scan": 3.26, "gap_in_hse06_ev": 5.83, "gap_in_r2scan_ev": 4.61, "cells_found_to_trap_one_hole_stably_with_nothing_added_in_hse06": "6 of 6", "level_of_that_hole_above_valence_edge_in_hse06_ev": {"mean": 1.02, "standard_deviation": 0.19, "sites": 6}, "cells_found_to_trap_one_electron_stably_with_nothing_added_in_hse06": "6 of 6", "level_of_that_electron_above_valence_edge_in_hse06_ev": {"mean": 5.15, "standard_deviation": 0.28, "sites": 6}}, "run_times": ["a batch of r²SCAN relaxations in our DFT code, 171 runs (110 to 111 atoms): 13 to 997 s each on 16 vCPUs (AMD EPYC, Intel Xeon).", "a batch of HSE06 relaxations in our DFT code, 50 runs (2 to 111 atoms): 22 to 1,199 s each on 16 vCPUs (AMD EPYC, Intel Xeon).", "a batch of HSE06 single points in our DFT code, 6 runs (111 atoms): 94 to 4,975 s each on 16 vCPUs (AMD EPYC).", "a further HSE06 relaxation in our DFT code, 2 runs (111 atoms): 113 to 419 s each on 16 vCPUs (Intel Xeon).", "a further HSE06 relaxation in our DFT code, 3 runs (111 atoms): 159 to 1,074 s each on 8 vCPUs (Intel Xeon).", "a further r²SCAN relaxation in our DFT code, 4 runs (111 atoms): 43 to 174 s each on 8 vCPUs (Intel Xeon).", "a further r²SCAN relaxation in our DFT code, 2 runs (111 atoms): 76 to 197 s each on 5 vCPUs (Intel Xeon).", "a further r²SCAN relaxation in our DFT code (111 atoms): 127 s on 6 vCPUs (Intel Xeon).", "a further r²SCAN relaxation in our DFT code: 28 s on 16 vCPUs (Intel Xeon).", "a further HSE06 single point in our DFT code, 2 runs (111 atoms): 109 to 248 s each on 8 vCPUs (Intel Xeon)."]}